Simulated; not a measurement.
{"formula": "RbLa2CoO5", "space_group": "P4/mbm", "property": "effective masses", "method": {"name": "r²SCAN+U without spin–orbit coupling or phonons, as the bare bands' conductivity masses, averaged over each edge's carriers at 300 K", "program": "The DFT code and BoltzTraP2 26.3.1"}, "notes": ["A carrier's mass is the harmonic mean over directions.", "The distance to the next band is the least at one k-point, among the states within 0.1 eV of the edge.", "A density-of-states mass is that of one band with both spins which would hold as many carriers.", "The moments are held in their order, which a real crystal may have lost at 300 K. Another order, even of nearly the same energy, can halve or double a heavy mass.", "These masses can depend strongly on the U, and with the same U two codes differed by a quarter in one of our tests. Real carriers in such a crystal may hop as small polarons, which are left out.", "Coordinates of k are in the reciprocal axes of the conventional cell.", "The remaining notes are on the crystal's structure and ground state.", "In our tests on oxides, the gap in r²SCAN with a U missed measured ones by 0.5 eV on average, and was about as often too wide as too narrow.", "r²SCAN+U can choose the wrong magnetic order, or give one to a crystal that really has none."], "caution": "Some of these results are doubtful; see the notes after them.", "values": {"electron_mass_mₑ": 26, "electron_masses_by_direction_mₑ": {"in the ab plane": 29, "along c": 22}, "electron_density_of_states_mass_mₑ": 23, "effective_density_of_conduction_states_at_300_K_per_cm3": 2.8e+21, "conduction_bottom_at": "near k = (0.28, 0.22, 0.3)", "distance_to_the_next_conduction_band_of_its_spin_eV": 0.0, "distance_to_the_conduction_bottom_of_the_other_spin_eV": 0.03, "hole_mass_mₑ": 5.0, "hole_masses_by_direction_mₑ": {"in the ab plane": 7.7, "along c": 2.9}, "hole_density_of_states_mass_mₑ": 4.0, "effective_density_of_valence_states_at_300_K_per_cm3": 2e+20, "valence_top_at": "Γ", "distance_to_the_next_valence_band_of_its_spin_eV": 0.0, "distance_to_the_valence_top_of_the_other_spin_eV": 0.08}, "structure": {"cell": {"a": 6.921, "c": 5.741}, "sites": [["Rb", "2a", 0, 0, 0], ["La", "4h", 0.1809, 0.6809, 0.5], ["Co", "2d", 0, 0.5, 0], ["O", "2b", 0, 0, 0.5], ["O", "8k", 0.3728, 0.8728, 0.2358]], "relaxed_in": "r²SCAN+U (U = 2.3 eV on Co)", "starting_structure": "a calculated one from the Alexandria database"}, "ground_state": {"method": "r²SCAN+U", "program": "dft", "energy_above_hull_meV_per_atom": 21, "magnetic_order": "ferromagnetic", "kind_of_order_is_decided_in_this_method": false}, "notes_on_the_results": {"notes": ["HSE06 puts the conduction bottom at Γ, so the electrons' masses may differ from these.", "The remaining notes are on the crystal's structure and ground state.", "The magnetic order is undecided, since the lowest states are too close to rank with confidence."], "on_the_method": {"known_error": "We have no test on magnets or on bands as narrow as its electrons' and holes', whose masses depend strongly on the functional and the U, and whose real carriers often hop as small polarons."}}, "run_times": {"this_property": ["r²SCAN+U single point with band energies, 6 runs (18 atoms, 144 k-points, spin-polarised): from 14 s (bands at 1 k-point) to 85 s (bands at 320 k-points) on 16 vCPUs (Intel Xeon), summing to 5.5 min.", "BoltzTraP2, band interpolation and Boltzmann transport (18 atoms, 20 bands, 464 irreducible k-points): 8 s on 4 vCPUs (AMD EPYC).", "Together these used 89 vCPU-minutes."]}}